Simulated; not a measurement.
{"formula": "GeSe2", "space_group": "P2_1/c", "property": "point defect", "of": {"defect": "Br on Se's site", "site": ["Se", "4e", 0.2296, 0.116, 0.9019]}, "method": {"name": "r²SCAN+rVV10 supercell at one k-point, searched from several starting structures in PBEsol, corrected for its size, and set against HSE06's band edges, with the energies of the states that are stable or nearly so from a larger supercell of 192 atoms", "program": "VASP 6.6.1, with our DFT code for the band edges and the permittivity, and pydefect 0.10.1 for the correction", "known_error": "Twenty donors' levels were 0.15 eV from measured ones on average, but the seven deeper than 0.1 eV were 0.4 off and the worst 1.4; formation energies were 0.5 eV off for Schottky and Frenkel pairs, nearly all in halides, and a like calculation of neutral oxygen vacancies was 0.8 eV off; those tests had no larger supercell."}, "notes": ["The remaining notes are on the crystal's structure and ground state.", "A real form can lie above another if it is made at high pressure or temperature. DFT can also misrank two forms, as r²SCAN puts rutile above anatase, and hcp Co above bcc.", "The gap in r²SCAN+rVV10 is typically 20 to 30% too narrow, by our tests."], "caution": "Some of these results are doubtful; see the notes after them.", "values": {"host_band_gap_eV": 2.44, "stable_charges": [1, 0, -1], "transition_levels": [{"charges": "+1/0", "above_valence_band_eV": 1.29, "below_conduction_band_eV": 1.15}, {"charges": "0/-1", "above_valence_band_eV": 1.38, "below_conduction_band_eV": 1.06}], "formation_energy_with_fermi_level_at_valence_band_top_eV": {"+1": -0.11, "0": 1.18, "-1": 2.56}, "formation_energy_with_fermi_level_in_mid_gap_eV": 1.11, "growth_for_these_energies": {"favours_the_defect": "most", "chemical_potentials_from_elements_at_0_K_eV": {"Br": -1.08, "Se": -0.39}, "in_equilibrium_with": ["Br₂ gas at 1000 K and 1 bar", "solid GeSe from Alexandria"]}, "unpaired_electrons": {"+1": 0, "0": 1, "-1": 0}, "capture_of_a_carrier": {"charge_before": 0, "captures": "hole", "zero_phonon_line_eV": 1.29, "relaxation_energy_eV": 0.8, "mean_phonon_energy_meV": 12, "huang_rhys_factor": 65.5, "classical_barrier_to_nonradiative_capture_eV": 0.07, "emission_peak_if_radiative_eV": 0.49, "emission_width_at_300_K_eV": 0.48}}, "structure": {"cell": {"a": 7.035, "b": 16.937, "c": 11.844, "beta": 90.84}, "sites": [["Ge", "4e", 0.1708, 0.1492, 0.2772], ["Ge", "4e", 0.1592, 0.5005, 0.2994], ["Ge", "4e", 0.342, 0.1537, 0.7216], ["Ge", "4e", 0.326, 0.6903, 0.2269], ["Se", "4e", 0.0824, 0.6605, 0.0948], ["Se", "4e", 0.1585, 0.2449, 0.1334], ["Se", "4e", 0.174, 0.0223, 0.1927], ["Se", "4e", 0.2296, 0.116, 0.9019], ["Se", "4e", 0.2774, 0.0358, 0.6195], ["Se", "4e", 0.326, 0.6775, 0.791], ["Se", "4e", 0.3278, 0.6071, 0.3863], ["Se", "4e", 0.4259, 0.1705, 0.4034]], "relaxed_in": "r²SCAN+rVV10", "starting_structure": "a calculated one from the Materials Project"}, "ground_state": {"method": "r²SCAN+rVV10", "program": "our DFT code", "energy_above_hull_meV_per_atom": 9, "magnetic_order": "none"}, "notes_on_the_results": {"notes": ["Charges from +1 to −1 were calculated, in a supercell of 96 atoms whose images lie 13.7 Å apart. There, at one mean-value k-point, away from Γ, VASP relaxed 30 defect structures with PBEsol, and then, with r²SCAN+rVV10, the best at each charge that the defect held. A relaxation stops, often at its first step in the second functional, once it is predicted to gain under 4 meV more in the first or 8 meV in the second, and that gain is counted. One that runs out of steps may have up to 50 meV left. The size correction (after Kumagai and Oba) uses a static permittivity of 5.4 to 9.5 by axis. Each of three sites of Se had its own search through the charges. The numbers here are for the site Se4, on which the defect costs least in r²SCAN+rVV10, to within 0.05 eV, at a charge of 0. Of the eight sites that Se has, only three were calculated.", "Aligned by the mean electrostatic potential, HSE06's valence-band top lies 0.29 eV below r²SCAN+rVV10's, and its conduction-band bottom 0.29 eV above r²SCAN+rVV10's, whose gap is 1.86 eV with the supercell's settings. Unless it is said below, a deep level stays put while those edges move, so its depth changes by that edge's shift.", "With r²SCAN+rVV10, VASP also relaxed the states that are stable or nearly so in a larger supercell, of 192 atoms whose images lie 18.3 Å apart, and corrected them likewise. That changed their energies by 0.00 eV at +1, −0.01 eV at 0 and −0.01 eV at −1. The results include those changes, while the structures, the relaxation that follows a capture and any other state's energy are the first cell's. Counting from the valence-band top, the first cell alone gave (+1/0) at 1.30 eV; (0/−1) at 1.38 eV.", "At a charge of +1, it has 1 Ge at 2.38 Å, where Se had 2 Ge at 2.37 Å (of which 1 Ge is now 2.97 Å away), and one Ge atom has moved 0.8 Å away from the defect's site. At a charge of 0, with one unpaired electron and 71% of the atoms' spin on one Ge and two Se, it has 1 Ge at 2.38 Å, where Se had 2 Ge at 2.37 Å (of which 1 Ge is now 2.95 Å away), and lies 0.7 Å off the site. At a charge of −1, it has 1 Ge at 2.34 Å, where Se had 2 Ge at 2.37 Å (of which 1 Ge is now 3.31 Å away), and lies 1.5 Å off the site, and one Ge atom has moved 0.8 Å towards the defect's site.", "At a charge of 0 the defect can capture a hole from the valence-band top, which frees 1.29 eV. The atoms then move, by 13.7 amu^½ Å in mass-weighted distance, and give 0.80 eV to phonons, so the emission peaks at 0.49 eV. Of that relaxation, 0.06 eV is the correction for the cell's size, mostly for the ions' polarisation beyond it. The motion and its forces are only those within the cell. By the forces that set off that motion, the phonons' mean energy is 12 meV, and so the Huang–Rhys factor is 65. That makes the band 0.23 eV wide at half its height in the cold, and 0.48 eV at 300 K. The two states' parabolas cross 0.07 eV up, which is the classical barrier to capture without light. Any error in HSE06's gap passes into these energies. Stiff modes rule the phonons' mean energy, so the Huang–Rhys factor is a lower bound. In our tests in GaN, this method's emission peaks were 0.15 to 0.9 eV too low.", "The levels on the other sites are only for information, and are from r²SCAN+rVV10's energies in the first supercell, counted from HSE06's valence-band top. On Se3 it costs 0.08 eV more in mid-gap, and has (+1/0) at 1.41 eV; (0/−1) at 1.47 eV. On Se8 it costs 0.12 eV more in mid-gap, and has (+1/−1) at 1.49 eV.", "Br₂ is taken as no richer than at 1000 K and 1 bar, and all else is at 0 K. With the Fermi level less than 0.11 eV above the valence-band top its energy is below zero, so it would form until it had pushed the Fermi level back.", "The charge 0 is stable by only 0.04 eV, which is within this method's error, so it may not be stable at all. Only the nearest neighbours are listed, so longer bonds may be left out. An element's sites are numbered in the order in which the structure lists them. HSE06 often makes so wide a gap too narrow, by a few tenths of an eV or, in the widest, by over 2 eV, so levels may lie further from one edge or both than is given, and one just inside the true gap may be missed. The edges' error also passes into the formation energies of charged states, and of those with a shallow or localised carrier.", "The remaining notes are on the crystal's structure and ground state.", "The crystal lies 9 meV per atom above another structure of this formula, one from the Materials Project in space group I-42d, whose strongest bonds, judged by their lengths, form a three-dimensional network."]}, "run_times": {"this_property": ["Our DFT code, r²SCAN single point (48 atoms, 8 k-points): 43 s on 4 vCPUs (AMD EPYC 9R45).", "Our DFT code, r²SCAN single point (48 atoms, 36 k-points): 36 s on 16 vCPUs (AMD EPYC).", "Our DFT code, r²SCAN single point with band energies, 4 runs (48 atoms): from 37 s (8 k-points, bands at 10 k-points) to 62 s (8 k-points, bands at 27 k-points) on 16 vCPUs (Intel Xeon), summing to 3.1 min.", "Our DFT code, HSE06 single point with band energies (48 atoms, 4 k-points, bands at 2 k-points): 50 min on 32 vCPUs (AMD EPYC).", "Our DFT code, r²SCAN DFPT Γ-point phonons, permittivity and Born charges with their ground state (48 atoms, 12 k-points, 30-point k-mesh for the density and further k-points of its own for the field's response): 30 min on 16 vCPUs (Intel Xeon).", "pydefect, finite-size charge corrections, 31 runs: 2 to 4 s each on 4 vCPUs, summing to 68 s.", "Its runs, timed or not, include those on the perfect crystal, and any on an element, but not those behind its hull of competing phases."]}}